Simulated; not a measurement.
{"formula": "Ni2Mn3Cr(PO4)6", "space_group": "P1", "property": "magnetic ground state among collinear orders", "method": {"name": "r²SCAN+U (U = 2.4 eV on Ni, 1.7 eV on Mn and 1 eV on Cr)", "program": "dft", "known_error": "On oxides and halides with a U in our tests, it told rightly whether a magnet has a net moment or is an antiferromagnet in 158 of 184, missed measured ordered moments by 0.3 μB on average, and gave an order to 10 of 11 that really have none. Its competing phases and elements may have used any of our builds. Put on one zero, their energies agreed within 0.13 meV per atom in nine of ten, but about one magnetic run in fifty ended in another state."}, "notes": ["The moments are spins alone, and a site's is that within a sphere whose radius is about 0.4 of its atom's shortest bond.", "A label such as Ni1 counts that element's sites, in the structure's order.", "In our tests on oxides, the gap in r²SCAN with a U missed measured ones by 0.5 eV on average, and was about as often too wide as too narrow.", "With a U, an order of the d orbitals can distort a crystal far more than it really does."], "caution": "Some of these results are doubtful; see the notes after them.", "values": {"magnetic_order": "ferrimagnetic", "kind_of_order_is_decided_in_this_method": true, "net_moment_μB_per_formula_unit": 1.0, "magnetisation_T": 0.028, "site_moments_μB": {"Ni1": -1.75, "Ni2": 1.75, "Mn1": 3.27, "Mn2": 2.55, "Mn3": -2.53, "Cr": -2.38, "O12": 0.03, "O15": -0.03, "O1": -0.04}, "list_of_orders": [{"order": "the ground state's order (spins opposed in all of the Cr–Ni2 pairs at 2.84 Å, none of the Mn3–Ni1 pairs at 2.86 Å, none of the Mn2–Ni2 pairs at 2.86 Å, all of the Mn1–Ni1 pairs at 2.87 Å and all of the Mn2–Mn3 pairs at 4.39 Å)", "energy_meV_per_magnetic_atom": -4.4}, {"order": "spins opposed in all of the Cr–Ni2 pairs at 2.84 Å, all of the Mn3–Ni1 pairs at 2.86 Å, none of the Mn2–Ni2 pairs at 2.86 Å, none of the Mn1–Ni1 pairs at 2.87 Å and all of the Mn2–Mn3 pairs at 4.39 Å", "energy_meV_per_magnetic_atom": -3.1}, {"order": "spins opposed in none of the Cr–Ni2 pairs at 2.84 Å, none of the Mn3–Ni1 pairs at 2.86 Å, all of the Mn2–Ni2 pairs at 2.86 Å, all of the Mn1–Ni1 pairs at 2.87 Å and all of the Mn2–Mn3 pairs at 4.39 Å", "energy_meV_per_magnetic_atom": -3.0}, {"order": "parallel spins", "energy_meV_per_magnetic_atom": 0}, {"order": "Cr opposed to Ni and Mn (spins opposed in all of the Cr–Ni2 pairs at 2.84 Å, none of the Mn3–Ni1 pairs at 2.86 Å, none of the Mn2–Ni2 pairs at 2.86 Å, none of the Mn1–Ni1 pairs at 2.87 Å and none of the Mn2–Mn3 pairs at 4.39 Å)", "energy_meV_per_magnetic_atom": 1.0}, {"order": "Mn and Cr opposed to Ni (spins opposed in all of the Cr–Ni2 pairs at 2.84 Å, all of the Mn3–Ni1 pairs at 2.86 Å, all of the Mn2–Ni2 pairs at 2.86 Å, all of the Mn1–Ni1 pairs at 2.87 Å and none of the Mn2–Mn3 pairs at 4.39 Å)", "energy_meV_per_magnetic_atom": 3.1}, {"order": "Mn opposed to Ni and Cr (spins opposed in none of the Cr–Ni2 pairs at 2.84 Å, all of the Mn3–Ni1 pairs at 2.86 Å, all of the Mn2–Ni2 pairs at 2.86 Å, all of the Mn1–Ni1 pairs at 2.87 Å and none of the Mn2–Mn3 pairs at 4.39 Å)", "energy_meV_per_magnetic_atom": 4.5}]}, "structure": {"cell": {"a": 8.271, "b": 8.301, "c": 8.386, "alpha": 60.45, "beta": 61.02, "gamma": 61.19}, "sites": [["Ni", "1a", 0, 0, 0], ["Ni", "1a", 0.4994, 0.4993, 0.5037], ["Mn", "1a", 0.1351, 0.1425, 0.1471], ["Mn", "1a", 0.6396, 0.6427, 0.6433], ["Mn", "1a", 0.856, 0.8583, 0.8624], ["Cr", "1a", 0.3587, 0.3599, 0.3629], ["P", "1a", 0.0389, 0.751, 0.4663], ["P", "1a", 0.2481, 0.5422, 0.9614], ["P", "1a", 0.4592, 0.0369, 0.7501], ["P", "1a", 0.5413, 0.9569, 0.2513], ["P", "1a", 0.7475, 0.4609, 0.0409], ["P", "1a", 0.9505, 0.2511, 0.5499], ["O", "1a", 0.0472, 0.9178, 0.2666], ["O", "1a", 0.0815, 0.7437, 0.9423], ["O", "1a", 0.1134, 0.3098, 0.5149], ["O", "1a", 0.1919, 0.3776, 0.9928], ["O", "1a", 0.2399, 0.5915, 0.4498], ["O", "1a", 0.2607, 0.0417, 0.9069], ["O", "1a", 0.3066, 0.5115, 0.1202], ["O", "1a", 0.3808, 0.9831, 0.1949], ["O", "1a", 0.4087, 0.5673, 0.7575], ["O", "1a", 0.4494, 0.2399, 0.5902], ["O", "1a", 0.51, 0.119, 0.3062], ["O", "1a", 0.5099, 0.8839, 0.6683], ["O", "1a", 0.5642, 0.7521, 0.4167], ["O", "1a", 0.5887, 0.4483, 0.2407], ["O", "1a", 0.6166, 0.9924, 0.8259], ["O", "1a", 0.6724, 0.5096, 0.8835], ["O", "1a", 0.7443, 0.9362, 0.0869], ["O", "1a", 0.7462, 0.4137, 0.5771], ["O", "1a", 0.8237, 0.6167, 0.9995], ["O", "1a", 0.8817, 0.6779, 0.5049], ["O", "1a", 0.909, 0.2613, 0.0488], ["O", "1a", 0.9348, 0.0833, 0.7523], ["O", "1a", 0.9699, 0.1958, 0.3953], ["O", "1a", 0.997, 0.8183, 0.6256]], "relaxed_in": "r²SCAN+U (U = 2.4 eV on Ni, 1.7 eV on Mn and 1 eV on Cr)", "starting_structure": "a calculated one from the Materials Project"}, "ground_state": {"method": "r²SCAN+U", "program": "dft", "energy_above_hull_meV_per_atom": 30}, "notes_on_the_results": {"notes": ["By their coarse meshes of k-points, the list's energies can be several meV off.", "The crystal's relaxation began in space group R3 with 36 atoms in the primitive cell, and didn't keep that symmetry.", "Spins are opposed in all of the Cr–Ni2 pairs at 2.84 Å and in none of the Mn2–Ni2 pairs at 2.85 Å.", "This is the lowest state found from 47 collinear starts. The list's distances and energies, per Ni or Mn or Cr atom, are from rougher runs with fewer k-points, on the structure relaxed from parallel spins. With the two compared states relaxed and with the full k-points, this state lies 4.5 meV per Ni or Mn or Cr atom below parallel spins. The list leaves out further states, from −2.1 up.", "The electrons with a U may settle in several states, and this is the lowest that a search found in this cell. The orbitals with a U have less symmetry than the starting structure, and the atoms were free to follow."]}}